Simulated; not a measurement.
{"material": "amorphous SiO₂/largely crystalline HfO₂ with an oxide layer of 75% Sn and 25% La", "family": "dipole layers between amorphous silica and largely crystalline hafnia", "design": {"dopant": "Sn", "codopant": "La", "share": 25}, "added_cations_1e14_per_cm2": {"La": 1.81, "Sn": 5.44}, "method": "Learned potentials made this structure. NEP89 quenched the two films, and PET-MAD relaxed them, and then, with every mass set to 25 u, melted the middle of the stack at 5000 K, held it at 3200 K for 4.5 ps, cooled it to 1400 K in 9 ps and then to 100 K, and relaxed it. r²SCAN at 500 eV (PAW, Γ point, dipole correction) then relaxed it for up to 12 steps, towards 0.12 eV/Å. Atoms tagged 0 stayed where the potentials put them, and those tagged 2 moved as one body. The undoped stacks' and crystalline oxides' values were calculated beforehand in the DFT code, with the same PAW files. A threshold shift is the vacuum step of a blank, which is the same stack with a layer of HfO₂, less this stack's.", "check_against_measurements": "This method missed its check: for six elements, differences between mean shifts were 0.32 V off, where 0.25 was allowed and predicting no change gives 0.44. That supports a large change's direction, and not its size. The other quantities are unchecked. No measured shift was compared for Sn.", "limits": "There is no silicon channel, gate metal or fixed charge, and the layer was put at the interface by hand. The potentials have no explicit long-range electrostatics. PET-MAD's energies favour large dipoles more than r²SCAN's do, so it probably exaggerates differences between layers. The slab's free faces can set its gap. The melt's height is fixed by an assumed volume for each oxide, which the added thickness mostly repeats.", "note": "This is one small glass. Its step scatters from glass to glass by 0.6 to 1.2 V, depending on the layer, so only the mean of many is a prediction. A state's shares are as the DFT code divides it among the atoms, and another division would give other shares.", "zero_of_the_shifts": "The blank only adds HfO₂ to HfO₂, which should shift nothing, yet its vacuum step lies 0.26 ± 0.05 V from that of the stack with no layer, for an unknown cause. So the zero of these shifts is unsure by about that much, and those from the blank were mostly more negative than the measured ones. This layer's mean shift is negative from the blank and positive from the stack with no layer, so the calculation doesn't show which way it moves a threshold.", "threshold_shift_of_all_cells_V": {"mean": -0.218, "standard_error": 0.074, "cells": 124, "mean_from_the_stack_with_no_layer": 0.048}, "r2SCAN": {"vacuum_step_hafnia_less_silica_eV": -1.423, "slab_gap_eV": 3.301, "highest_filled_state_shares": {"Si": 0.0, "O": 0.95, "Hf": 0.05, "Sn": 0.0, "La": 0.0}, "lowest_empty_state_shares": {"Si": 0.01, "O": 0.57, "Hf": 0.08, "Sn": 0.31, "La": 0.03}, "threshold_shift_V": -0.193, "largest_force_left_eV_per_angstrom": 0.048, "dopants": {"La": {"effective_coordination_number": 5.48, "oxygen_bond_angstrom": 2.451, "share_of_its_oxygens_on_Si": 0.17, "share_of_its_oxygens_on_Hf": 0.75}, "Sn": {"effective_coordination_number": 5.15, "oxygen_bond_angstrom": 2.04, "share_of_its_oxygens_on_Si": 0.17, "share_of_its_oxygens_on_Hf": 0.83}}, "Si_O_Si_bridges": 44, "oxygens_on_one_Si": 8, "O_O_bonds": 0}, "structure_from_the_learned_potentials": {"cell_angstrom": [10.5, 10.5, 29.0], "elements": "Si O Si O O O O O O Si O O O O Si Si O Si O Si O O O O Si O Si Si O O Si O O Si Si Si O O O Si O Si O O O Si Si Si Si O O O O O O O O O O O Si Si O O Si O O Si O O O O Hf O O O O O O O O O O O Hf Hf Hf O Hf O O O O O Hf Hf O O Hf O Hf O O O Hf O O O O Hf Hf O O Hf O O O O Hf Hf O O Hf Hf O O Hf O O Hf O O O Hf Hf O O O Hf O Hf O Hf O Sn O Sn O O O O O Sn O O O Sn Sn O O La O Sn O O O La", "tags": "11101010110010101110000110000110000010011010110111100110111000100001110011112122211211121222111221212222121122212221211121121112211112211221222211111111111111111111111", "positions_angstrom": [[6.303, 9.733, 10.613], [7.628, 2.896, 9.76], [0.86, 9.14, 12.791], [9.895, 1.526, 6.116], [3.574, 0.716, 11.476], [2.95, 8.216, 5.394], [1.514, 9.227, 14.294], [3.954, 6.67, 8.818], [9.452, 3.894, 11.252], [8.834, 2.428, 10.772], [7.539, 0.433, 5.347], [5.524, 9.154, 5.319], [1.424, 7.864, 11.91], [8.316, 4.594, 7.759], [6.094, 8.718, 13.593], [4.426, 3.384, 8.642], [2.268, 2.117, 13.24], [7.284, 4.297, 8.993], [1.672, 2.146, 10.577], [0.412, 2.685, 6.659], [1.203, 8.597, 7.305], [1.874, 0.763, 8.283], [1.94, 2.366, 6.242], [9.064, 6.395, 12.273], [9.046, 7.522, 13.445], [10.326, 4.081, 6.094], [7.068, 9.426, 5.789], [8.041, 10.284, 8.388], [0.317, 2.795, 8.288], [5.359, 8.608, 9.965], [2.113, 1.284, 11.882], [9.375, 7.399, 7.339], [2.1, 6.208, 6.888], [9.219, 7.242, 5.722], [4.06, 9.236, 6.048], [2.875, 1.327, 7.093], [3.879, 4.643, 13.396], [3.12, 4.274, 8.313], [8.546, 5.795, 5.396], [8.351, 5.058, 11.64], [6.385, 9.431, 12.183], [1.636, 7.568, 6.115], [4.852, 7.681, 13.596], [5.764, 4.244, 8.288], [7.521, 5.382, 10.234], [4.817, 1.701, 11.134], [8.265, 1.59, 6.224], [4.095, 8.25, 9.048], [1.487, 7.676, 10.282], [4.47, 2.971, 10.202], [7.751, 9.795, 9.892], [0.289, 7.352, 5.189], [3.415, 0.221, 6.049], [9.756, 8.881, 12.937], [2.714, 8.643, 9.811], [9.588, 9.929, 8.053], [7.412, 4.505, 12.86], [5.804, 0.735, 10.326], [8.223, 1.717, 12.093], [7.849, 1.303, 7.803], [10.303, 8.498, 8.102], [2.657, 5.803, 8.362], [1.646, 6.182, 9.614], [7.112, 9.356, 7.421], [8.732, 4.411, 6.215], [4.313, 8.902, 7.599], [8.168, 8.371, 5.187], [0.821, 1.655, 9.295], [9.862, 1.367, 10.05], [0.076, 8.191, 9.666], [4.19, 2.051, 7.739], [7.878, 3.098, 5.723], [3.843, 2.856, 14.246], [4.062, 2.931, 19.024], [0.639, 5.907, 20.157], [0.706, 0.524, 20.209], [0.64, 4.156, 23.812], [4.1, 0.516, 20.12], [4.142, 4.157, 23.812], [0.641, 9.406, 23.812], [9.393, 1.747, 21.802], [7.708, 2.992, 19.609], [9.427, 8.678, 19.464], [7.641, 9.404, 23.811], [9.367, 0.93, 16.367], [5.853, 6.791, 19.599], [3.938, 9.38, 18.524], [4.143, 9.405, 23.812], [2.451, 6.669, 19.529], [5.892, 9.722, 21.992], [5.89, 1.749, 21.803], [9.393, 9.722, 21.991], [2.245, 0.544, 18.088], [4.147, 7.386, 18.381], [0.967, 7.851, 15.909], [2.391, 8.255, 23.383], [4.138, 6.965, 23.75], [0.197, 9.749, 16.54], [9.392, 3.005, 23.385], [6.288, 2.456, 17.527], [4.142, 5.59, 22.282], [7.644, 4.156, 23.813], [7.644, 6.964, 23.752], [4.143, 1.715, 23.759], [9.365, 6.633, 19.484], [2.391, 4.474, 21.994], [7.494, 0.493, 20.032], [0.774, 2.949, 19.231], [9.393, 4.469, 21.99], [5.892, 3.005, 23.386], [9.393, 8.254, 23.383], [7.641, 5.913, 20.226], [0.642, 6.963, 23.756], [4.143, 0.343, 22.286], [2.386, 7.001, 21.798], [4.154, 5.783, 20.239], [0.643, 1.714, 23.758], [5.265, 0.306, 17.86], [5.999, 0.875, 16.005], [0.603, 9.524, 18.636], [2.394, 1.752, 21.804], [7.974, 1.462, 14.999], [9.507, 1.966, 19.644], [2.392, 3.007, 23.387], [0.729, 1.718, 15.828], [7.56, 7.47, 18.185], [2.413, 1.817, 19.676], [5.893, 4.473, 21.994], [5.893, 6.998, 21.8], [5.804, 1.724, 19.408], [7.656, 10.229, 16.868], [5.764, 2.67, 14.946], [9.293, 2.644, 17.451], [7.643, 0.34, 22.285], [0.641, 5.592, 22.282], [5.332, 2.241, 12.573], [2.495, 5.173, 18.12], [7.642, 1.714, 23.754], [0.643, 0.342, 22.286], [5.972, 9.768, 14.78], [7.644, 5.589, 22.283], [9.395, 6.998, 21.8], [5.892, 8.255, 23.382], [2.393, 9.726, 21.995], [3.835, 6.235, 14.458], [0.648, 7.448, 17.874], [7.702, 3.917, 17.771], [6.023, 5.121, 18.245], [3.895, 0.996, 15.386], [5.821, 8.83, 19.467], [3.154, 3.567, 16.062], [4.944, 5.829, 16.027], [7.174, 2.649, 13.504], [2.261, 8.728, 19.552], [9.292, 5.227, 18.042], [9.723, 7.175, 14.911], [4.261, 4.461, 17.49], [7.644, 9.451, 18.717], [7.794, 4.535, 15.882], [9.551, 0.431, 18.388], [7.243, 6.585, 16.049], [7.466, 7.787, 13.851], [2.139, 0.286, 15.927], [1.098, 0.031, 12.031], [2.033, 6.372, 15.197], [2.744, 8.997, 16.681], [0.763, 4.046, 17.02]]}, "structure_after_r2SCAN": {"cell_angstrom": [10.5, 10.5, 29.0], "elements": "Si O Si O O O O O O Si O O O O Si Si O Si O Si O O O O Si O Si Si O O Si O O Si Si Si O O O Si O Si O O O Si Si Si Si O O O O O O O O O O O Si Si O O Si O O Si O O O O Hf O O O O O O O O O O O Hf Hf Hf O Hf O O O O O Hf Hf O O Hf O Hf O O O Hf O O O O Hf Hf O O Hf O O O O Hf Hf O O Hf Hf O O Hf O O Hf O O O Hf Hf O O O Hf O Hf O Hf O Sn O Sn O O O O O Sn O O O Sn Sn O O La O Sn O O O La", "tags": "11101010110010101110000110000110000010011010110111100110111000100001110011112122211211121222111221212222121122212221211121121112211112211221222211111111111111111111111", "positions_angstrom": [[6.329, 9.701, 10.585], [7.618, 2.891, 9.768], [0.878, 9.038, 12.643], [9.895, 1.526, 6.116], [3.639, 0.703, 11.425], [2.95, 8.216, 5.394], [1.59, 9.079, 14.109], [3.954, 6.67, 8.818], [9.463, 3.933, 11.175], [8.838, 2.451, 10.785], [7.539, 0.433, 5.347], [5.524, 9.154, 5.319], [1.407, 7.706, 11.858], [8.316, 4.594, 7.759], [6.073, 8.468, 13.429], [4.426, 3.384, 8.642], [2.175, 1.87, 13.207], [7.276, 4.281, 8.973], [1.686, 2.116, 10.553], [0.412, 2.685, 6.659], [1.203, 8.597, 7.305], [1.874, 0.763, 8.283], [1.94, 2.366, 6.242], [9.118, 6.422, 12.046], [9.078, 7.459, 13.274], [10.326, 4.081, 6.094], [7.068, 9.426, 5.789], [8.041, 10.284, 8.388], [0.317, 2.795, 8.288], [5.358, 8.592, 9.956], [2.13, 1.163, 11.779], [9.375, 7.399, 7.339], [2.1, 6.208, 6.888], [9.219, 7.242, 5.722], [4.06, 9.236, 6.048], [2.875, 1.327, 7.093], [3.804, 4.36, 13.121], [3.12, 4.274, 8.313], [8.546, 5.795, 5.396], [8.343, 5.075, 11.542], [6.41, 9.386, 12.156], [1.636, 7.568, 6.115], [4.906, 7.366, 13.194], [5.764, 4.244, 8.288], [7.48, 5.392, 10.174], [4.899, 1.682, 11.088], [8.265, 1.59, 6.224], [4.093, 8.246, 9.042], [1.477, 7.624, 10.233], [4.502, 2.96, 10.194], [7.784, 9.749, 9.885], [0.289, 7.352, 5.189], [3.415, 0.221, 6.049], [9.77, 8.86, 12.866], [2.699, 8.614, 9.799], [9.588, 9.929, 8.053], [7.423, 4.589, 12.806], [5.854, 0.703, 10.264], [8.285, 1.837, 12.172], [7.849, 1.303, 7.803], [10.303, 8.498, 8.102], [2.657, 5.803, 8.362], [1.621, 6.138, 9.581], [7.112, 9.356, 7.421], [8.732, 4.411, 6.215], [4.313, 8.902, 7.599], [8.168, 8.371, 5.187], [0.806, 1.646, 9.283], [9.852, 1.374, 10.059], [0.071, 8.176, 9.658], [4.19, 2.051, 7.739], [7.878, 3.098, 5.723], [3.875, 2.596, 14.014], [4.1, 2.568, 18.687], [0.631, 5.512, 19.805], [0.744, 0.158, 19.892], [0.661, 3.763, 23.481], [4.118, 0.149, 19.812], [4.162, 3.764, 23.482], [0.662, 9.012, 23.482], [9.414, 1.354, 21.472], [7.785, 2.652, 19.341], [9.41, 8.289, 19.123], [7.662, 9.011, 23.481], [9.373, 0.569, 16.105], [5.87, 6.402, 19.265], [3.944, 9.003, 18.194], [4.163, 9.012, 23.482], [2.457, 6.309, 19.22], [5.913, 9.329, 21.662], [5.911, 1.356, 21.472], [9.413, 9.329, 21.661], [2.284, 0.182, 17.787], [4.156, 7.004, 18.063], [1.05, 7.553, 15.662], [2.411, 7.862, 23.052], [4.159, 6.572, 23.419], [0.216, 9.401, 16.297], [9.413, 2.612, 23.054], [6.411, 2.005, 17.313], [4.163, 5.197, 21.952], [7.664, 3.762, 23.482], [7.665, 6.57, 23.422], [4.164, 1.322, 23.429], [9.375, 6.257, 19.121], [2.412, 4.081, 21.663], [7.501, 0.094, 19.723], [0.826, 2.591, 18.914], [9.413, 4.076, 21.659], [5.913, 2.612, 23.055], [9.413, 7.861, 23.053], [7.667, 5.537, 19.875], [0.662, 6.57, 23.426], [4.164, -0.05, 21.956], [2.407, 6.608, 21.468], [4.178, 5.385, 19.898], [0.663, 1.321, 23.428], [5.306, -0.088, 17.598], [5.998, 0.549, 15.759], [0.604, 9.183, 18.36], [2.414, 1.359, 21.474], [7.906, 1.136, 14.831], [9.558, 1.624, 19.348], [2.412, 2.614, 23.056], [0.74, 1.378, 15.612], [7.538, 7.102, 17.812], [2.46, 1.464, 19.359], [5.914, 4.079, 21.664], [5.913, 6.605, 21.47], [5.836, 1.327, 19.147], [7.695, 9.858, 16.581], [5.716, 2.472, 14.915], [9.339, 2.295, 17.177], [7.664, -0.053, 21.954], [0.662, 5.199, 21.952], [5.452, 2.169, 12.523], [2.507, 4.83, 17.802], [7.662, 1.32, 23.424], [0.664, -0.051, 21.955], [5.807, 9.316, 14.735], [7.665, 5.196, 21.952], [9.416, 6.604, 21.47], [5.912, 7.862, 23.052], [2.414, 9.333, 21.665], [3.892, 5.972, 14.126], [0.697, 7.081, 17.584], [7.731, 3.5, 17.45], [6.081, 4.733, 17.857], [3.923, 0.71, 15.131], [5.84, 8.425, 19.173], [3.129, 3.258, 15.81], [5.016, 5.49, 15.673], [7.288, 2.755, 13.661], [2.279, 8.362, 19.237], [9.201, 4.948, 17.553], [9.768, 6.959, 14.679], [4.272, 4.142, 17.182], [7.623, 9.067, 18.393], [7.887, 3.948, 15.413], [9.559, 0.083, 18.113], [7.381, 6.129, 15.705], [7.499, 7.632, 13.71], [2.179, -0.015, 15.642], [1.16, -0.135, 11.804], [2.107, 6.11, 14.898], [2.794, 8.667, 16.389], [0.803, 3.68, 16.673]]}, "run_times": ["melt and quench of 2 cells with the learned potential PET-MAD, 64 runs (167 atoms): 2,199 to 6,487 s each on 4 vCPUs (AMD EPYC, Intel Xeon).", "r²SCAN relaxation, 127 runs (167 atoms): 126 to 1,233 s each on 16 vCPUs (AMD EPYC, Intel Xeon).", "HSE06 single point, 4 runs (167 atoms): 661 to 1,401 s each on 16 vCPUs (AMD EPYC, Intel Xeon)."]}